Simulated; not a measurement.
{"formula": "Sc3NiAl3Ge2", "space_group": "P-62m", "property": "plasma frequency and Fermi velocity", "method": {"name": "r²SCAN", "program": "The DFT code and BoltzTraP2 26.3.1", "known_error": "In our tests on 28 metals, its plasma frequencies missed the measured ones by 13% in the median and were mostly too high, most of all in the magnets Fe and FeSn, at 1.7 and 2.6 times the measured."}, "notes": ["BoltzTraP2 interpolated the bands from 288 irreducible k-points. The sums over the Fermi surface are at 300 K, without spin–orbit coupling. The plasma frequency is Drude's, unscreened. All electrons are taken to have one mean free path λ, which isn't calculated. Correlations that make electrons heavier are left out."], "structure": {"cell": {"a": 6.646, "c": 3.962}, "sites": [["Sc", "3f", 0.4048, 0, 0], ["Ni", "1a", 0, 0, 0], ["Al", "3g", 0.7669, 0, 0.5], ["Ge", "2d", "1/3", "2/3", 0.5]], "relaxed_in": "r²SCAN", "starting_structure": "a calculated one from the Open Quantum Materials Database"}, "values": {"plasma_frequency_eV": 3.19, "rms_fermi_velocity_1e5_m_per_s": 3.94, "resistivity_times_mean_free_path_1e-16_ohm_m2": 20.5, "lowest_plasma_frequency_eV": 2.66, "highest_plasma_frequency_eV": 3.42, "resistivity_times_mean_free_path_along_best_axis_1e-16_ohm_m2": 17.5, "resistivity_times_mean_free_path_along_worst_axis_1e-16_ohm_m2": 31.1}, "ground_state": {"method": "r²SCAN", "program": "dft", "energy_above_hull_meV_per_atom": 0, "magnetic_order": "none"}, "notes_on_the_results": {"notes": ["The plasma frequency is 3.42 eV in the ab plane and 2.66 along c, with a root mean square of 3.19. On their own k-mesh, these sums have 0.42 states per eV and atom at the Fermi level.", "The resistivity times λ is 17.5 × 10⁻¹⁶ Ω m² in the ab plane and 31.1 along c, with a harmonic mean of 20.5."]}, "run_times": {"this_property": ["r²SCAN single point with band energies, 2 runs (9 atoms, 360 k-points): 23 s (bands at 56 k-points) and 32 s (bands at 126 k-points) on 4 vCPUs (AMD EPYC).", "r²SCAN single point with band energies, 3 runs (9 atoms, 360 k-points): from 16 s (bands at 288 k-points) to 19 s (bands at 320 k-points) on 16 vCPUs (AMD EPYC), summing to 53 s.", "BoltzTraP2, band interpolation and Boltzmann transport, 3 runs (9 atoms): from 3 s (5 bands, 56 irreducible k-points) to 4 s (5 bands, 288 irreducible k-points) on 4 vCPUs (Intel Xeon), summing to 10 s.", "Together these used 18 vCPU-minutes."]}}